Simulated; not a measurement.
{"formula": "GeSi", "space_group": "F-43m", "property": "point defect", "of": {"defect": "P on Ge's site"}, "method": {"name": "HSE06 supercell at one k-point, with the atoms relaxed from where r²SCAN left them after a search in PBEsol, and corrected for its size", "program": "VASP 6.6.1, with our DFT code for the band gap and the permittivities, and pydefect 0.10.1 for the correction", "known_error": "Twenty donors' levels were 0.13 eV from measured ones on average, but the eight deeper than 0.1 eV were 0.3 off and the worst 1.2; those tests had no relaxation in the hybrid. This method failed a later check on impurities of many sorts, though it would have passed without the cases in Ge. It missed 11 of 52 measured levels, and we allowed at most a fifth. With each missed one put at a band edge, it was off by 17% of the gap on average, and a guess of mid-gap by 24%. That leaves out 54 more, which it hadn't settled or hadn't been run for. Of the 33 in hosts other than Ge it missed 2, and was off by 9%, against that guess's 24%."}, "notes": ["Charges from +1 to −1 were calculated, in a supercell of 54 atoms whose images lie 11.8 Å apart. There, at one mean-value k-point, away from Γ, VASP relaxed eleven defect structures with PBEsol, and then, with r²SCAN, the best at each charge that the defect held. A relaxation stops, often at its first step in the second functional, once it is predicted to gain under 4 meV more in the first or 8 meV in the second, and that gain is counted. One that runs out of steps may have up to 50 meV left. The size correction (after Kumagai and Oba) uses a static permittivity of 13.0.", "Only the nearest neighbours are listed, so longer bonds may be left out.", "A shallow level's depth isn't the hybrid's own, since the model takes its mass and permittivity from the study in r²SCAN."], "caution": "Some of these results are doubtful; see the notes after them.", "values": {"host_band_gap_eV": 1.1, "stable_charges": [1, 0], "further_charges_may_be_stable": true, "transition_levels": [{"charges": "+1/0", "above_valence_band_eV": 1.08, "below_conduction_band_eV": 0.02, "kind": "shallow donor"}]}, "structure": {"cell": {"a": 5.545}, "sites": [["Ge", "4a", 0, 0, 0], ["Si", "4c", 0.25, 0.25, 0.25]], "relaxed_in": "r²SCAN", "starting_structure": "a calculated one from the Materials Project"}, "ground_state": {"method": "r²SCAN", "program": "our DFT code", "energy_above_hull_meV_per_atom": 13, "magnetic_order": "none"}, "notes_on_the_results": {"notes": ["VASP then relaxed the perfect cell and three of the defect's structures in HSE06, on the same lattice. The perfect cell's atoms hardly moved. The valence-band top is the perfect cell's highest level, moved by r²SCAN's step from its k-point to the true top, and the gap of 1.1 eV is HSE06's by our DFT code.", "With r²SCAN, VASP also ran the states that are stable or nearly so in a larger supercell, of 128 atoms whose images lie 15.7 Å apart, but at a charge of 0, a carrier that was held in the first cell didn't stay localised there. So they all keep the first cell's energies, of which that state's is less sure than usual.", "As the Fermi level rises through the gap, the defect's charge goes from +1 to 0. (+1/0) is shallow: no deeper state of its electron was found, and a hydrogen-like model with a calculated band mass of 0.29 free-electron masses binds it by roughly 0.023 eV. No negative state was found to be stable in the gap (though the crossing (+1/−1) lies only 0.31 eV inside the conduction band).", "Counting from the valence-band top, the study from r²SCAN's energies, in the same gap, has (+1/0) at 1.03 eV.", "At a charge of +1, it has 4 Si at 2.36 Å, where Ge had 4 Si at 2.40 Å.", "The defect's own relaxation in HSE06 gained 0.00 eV at +1, 0.01 eV at 0 and 0.00 eV at −1.", "At a charge of −1 the extra electrons spread widely from each of the search's usual starting structures that settled in PBEsol, whose conduction band lies too low. So four distorted starting structures were relaxed again at a k-point where that band lies 0.15 eV higher. None gave a settled structure with those electrons localised in the gap. A DX centre isn't ruled out.", "Another form of this crystal is 5 meV per atom lower, so this one may be unstable to a distortion that this supercell can't hold.", "The functionals r²SCAN, HSE06 and DD-RSH-CAM agree that this defect can turn positive (a donor level), and that it is stable at a charge of +1 and 0. A level counts here however deep it is, and needn't dope the crystal. Further charges may be stable in each. The one level that can be compared is (+1/0): r²SCAN, HSE06 and DD-RSH-CAM put it 94%, 98% and 97% of the way up their gaps, and differ by 4% of the gap. In HSE06 and DD-RSH-CAM it is taken as shallow, with a hydrogen-like model's depth. These results aren't independent: each hybrid starts from r²SCAN's structures and spins and tries no other charge, and r²SCAN takes HSE06's band edges.", "Across a series of dopants on Ge's site in this crystal, r²SCAN, HSE06 and DD-RSH-CAM mostly agree on the trend of the levels that all three give as values. Among 18 dopants, 131 pairs of those levels have the same charges and lie at least 5% of the gap apart in some functional, and all three put 125 of these pairs in the same order. That leaves out any level that one of them doesn't settle, on which they may agree less. On whether a dopant can turn positive, negative, both or neither anywhere in the gap, they agree for 22 of the 24 whose stable charges all three give.", "The remaining notes are on the crystal's structure and ground state.", "At its size, the gap in r²SCAN is typically 20 to 40% too narrow, by our tests, and can be under half the real one."]}, "run_times": {"this_property": ["Our DFT code, r²SCAN single point (2 atoms, 6×6×6 k-mesh): 2 s on 4 vCPUs (AMD EPYC 9R05).", "Our DFT code, HSE06 single point with band energies (2 atoms, 7×7×7 k-mesh, bands at 3 k-points): 6 s on 16 vCPUs (AMD EPYC).", "Our DFT code, r²SCAN single point with band energies (2 atoms, 432 k-points, bands at 4 k-points): 3 s on 4 vCPUs (Intel Xeon 6975P-C).", "Our DFT code, r²SCAN DFPT Γ-point phonons, permittivity and Born charges with their ground state (2 atoms, 7×7×7 k-mesh, 10×10×10 k-mesh for the density and further k-points of its own for the field's response): 12 s on 4 vCPUs (Intel Xeon 6975P-C).", "pydefect, finite-size charge corrections, 15 runs: 2 to 3 s each on 4 vCPUs (AMD EPYC), summing to 34 s.", "Its runs, timed or not, include those on the perfect crystal, and the semilocal search for the defect's structures."]}}